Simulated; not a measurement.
{"formula": "Zn2InGaO5", "space_group": "P6_3/mmc", "property": "electronic permittivity and Born charges", "method": {"name": "HSE06 perturbation theory, with the ions held, on the structure from r²SCAN", "program": "dft", "known_error": "In our tests of HSE06 on 19 crystals without moments, the electronic permittivity was typically 2% from the measured one, and at worst 35% too low."}, "notes": ["Those differ slightly, which adds to the error of any difference between the runs, and can by itself fail a check.", "The indices and the reflectance, at normal incidence, hold well below the gap and above the vibrations, and the polarisability is by Clausius and Mossotti's relation. A single permittivity is a mean over directions, and the single index and the reflectance follow from the mean electronic permittivity. The principal indices are listed lowest first, and the birefringence is their spread.", "Tensors have x along a and y in the plane of a and b, and a Born tensor is that of the atom at its site's listed position, with a row for each direction of the field. An element's sites are numbered in the structure's order.", "The structure's stability wasn't tested in HSE06.", "The remaining notes are on the crystal's structure and ground state.", "The gap of an oxide of Zn, Cd, In or tetravalent Sn in r²SCAN is often half the real one."], "values": {"electronic_permittivity": 3.74, "refractive_index": 1.93, "principal_refractive_indices": [1.928, 1.937, 1.937], "birefringence": 0.01, "reflectance_below_the_gap": 0.101, "electronic_polarisability_Å3_per_formula_unit": 12.0, "electronic_permittivity_tensor": [[3.75, 0, 0], [0, 3.75, 0], [0, 0, 3.72]], "born_charges_e": [{"site": "Zn", "mean": 2.17, "tensor": [[2.03, 0, 0], [0, 2.03, 0], [0, 0, 2.43]]}, {"site": "In", "mean": 3.19, "tensor": [[3.52, 0, 0], [0, 3.52, 0], [0, 0, 2.52]]}, {"site": "Ga", "mean": 3.03, "tensor": [[2.87, 0, 0], [0, 2.87, 0], [0, 0, 3.36]]}, {"site": "O1", "mean": -2.13, "tensor": [[-2.28, 0, 0], [0, -2.28, 0], [0, 0, -1.84]]}, {"site": "O2", "mean": -2.08, "tensor": [[-2.02, 0, 0], [0, -2.02, 0], [0, 0, -2.21]]}, {"site": "O3", "mean": -2.13, "tensor": [[-2.07, 0, 0], [0, -2.07, 0], [0, 0, -2.25]]}]}, "structure": {"cell": {"a": 3.3, "c": 22.372}, "sites": [["Zn", "4f", "1/3", "2/3", 0.1357], ["In", "2a", 0, 0, 0], ["Ga", "2b", 0, 0, 0.25], ["O", "2c", "1/3", "2/3", 0.25], ["O", "4e", 0, 0, 0.1623], ["O", "4f", "1/3", "2/3", 0.0482]], "relaxed_in": "r²SCAN", "starting_structure": "a calculated one from the Materials Project"}, "ground_state": {"method": "r²SCAN", "program": "dft", "energy_above_hull_meV_per_atom": 16, "magnetic_order": "none"}, "run_times": {"this_property": ["HSE06 single point (18 atoms, 27 k-points): 9 s on 16 vCPUs (AMD EPYC).", "HSE06 DFPT permittivity and Born charges with their ground state (18 atoms, 27 k-points): 5.2 min on 16 vCPUs (AMD EPYC).", "HSE06 DFPT permittivity and Born charges with their ground state (18 atoms, 162 k-points): 7.9 min on 32 vCPUs (AMD EPYC).", "r²SCAN DFPT permittivity and Born charges with their ground state (18 atoms, 27 k-points): 83 s on 4 vCPUs (AMD EPYC).", "r²SCAN DFPT permittivity and Born charges with their ground state (18 atoms, 128 k-points, further k-points of its own for the field's response): 34 s on 16 vCPUs (AMD EPYC).", "Together these used 5.9 vCPU-hours."]}}